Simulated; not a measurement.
{"formula": "Hg2P2O7·2H2O", "space_group": "P-1", "property": "point defect", "of": {"defect": "interstitial Hg"}, "method": {"name": "HSE06 supercell at one k-point, with the atoms held where r²SCAN left them after a search in PBEsol, and corrected for its size", "program": "VASP 6.6.1, with our DFT code for the band gap and the permittivities, and pydefect 0.10.1 for the correction"}, "notes": ["Charges from +2 to 0 were calculated, in a supercell of 102 atoms whose images lie 10.4 Å apart. There, at one mean-value k-point, away from Γ, VASP relaxed seven defect structures with PBEsol, and then, with r²SCAN, the best at each charge that the defect held. A relaxation stops, often at its first step in the second functional, once it is predicted to gain under 4 meV more in the first or 8 meV in the second, and that gain is counted. One that runs out of steps may have up to 50 meV left. The size correction (after Kumagai and Oba) uses a static permittivity of 7.5 to 12.1 by axis.", "The remaining notes are on the crystal's structure and ground state.", "The gap in r²SCAN is typically 20 to 30% too narrow, by our tests."], "caution": "Some of these results are doubtful; see the notes after them.", "values": {"host_band_gap_eV": 3.77, "stable_charges": [2, 0], "further_charges_may_be_stable": true, "transition_levels": [{"charges": "+2/0", "above_valence_band_eV": 2.1, "below_conduction_band_eV": 1.67}]}, "structure": {"cell": {"a": 6.949, "b": 7.444, "c": 7.968, "alpha": 84.65, "beta": 75.13, "gamma": 72.69}, "sites": [["Hg", "2i", 0.1938, 0.2275, 0.0246], ["Hg", "2i", 0.2571, 0.6398, 0.255], ["H", "2i", 0.1737, 0.279, 0.5143], ["H", "2i", 0.189, 0.1088, 0.6444], ["H", "2i", 0.2051, 0.0384, 0.3721], ["H", "2i", 0.4246, 0.9646, 0.2493], ["P", "2i", 0.2244, 0.5351, 0.6875], ["P", "2i", 0.3306, 0.7965, 0.86], ["O", "2i", 0.0072, 0.4321, 0.2269], ["O", "2i", 0.1171, 0.1725, 0.555], ["O", "2i", 0.1622, 0.7646, 0.018], ["O", "2i", 0.2718, 0.4866, 0.4975], ["O", "2i", 0.2746, 0.7331, 0.694], ["O", "2i", 0.2783, 0.9738, 0.2605], ["O", "2i", 0.3109, 0.0068, 0.8211], ["O", "2i", 0.3613, 0.3874, 0.7841], ["O", "2i", 0.4526, 0.315, 0.1316]], "relaxed_in": "r²SCAN", "starting_structure": "a measured one from the Crystallography Open Database"}, "ground_state": {"method": "r²SCAN", "program": "our DFT code", "energy_above_hull_meV_per_atom": 5, "magnetic_order": "none"}, "notes_on_the_results": {"notes": ["VASP then ran HSE06 on three of the defect's structures and on the perfect cell, with the atoms held. Those are the states that were stable in r²SCAN or might become so, and the hybrid hasn't tested any other charge. The valence-band top is the perfect cell's highest level, moved by r²SCAN's step from its k-point to the true top, and the gap of 3.8 eV is HSE06's by our DFT code. These values leave out spin–orbit coupling, which narrows the ground state's gap by 0.03 eV.", "As the Fermi level rises through the gap, the defect's charge goes from +2 to 0. (+2/0) lies 2.10 eV above the valence-band top and 1.67 eV below the conduction-band bottom. It takes more than one electron at once (negative U), and there the charge +1 lies 0.53 eV higher. No negative state was found to be stable in the gap.", "Counting from the valence-band top, the study from r²SCAN's energies, in the same gap, has (+2/0) at 1.96 eV.", "At a charge of +2, it has 5 O at 2.13 to 2.59 Å, and one H atom has moved 1.4 Å away from it. At a charge of 0, it has 4 H at 2.45 to 2.73 Å, 2 O at 2.57 to 2.97 Å, 1 Hg at 2.63 Å and 1 P at 3.43 Å, and one O atom has moved 2.0 Å away from it.", "No run was made at a negative charge, since the search stops where PBEsol shows no level of the defect's own for more electrons, so such a state isn't ruled out.", "Only its likeliest places were calculated, so a lower one may have been missed. At a charge of 0 it has pushed one O so far that it may have taken that atom's site, and left that atom as the interstitial. The two may then cost less apart. Only the nearest neighbours are listed, so longer bonds may be left out.", "HSE06 often makes so wide a gap too narrow, by a few tenths of an eV or, in the widest, by over 2 eV, so levels may lie further from one edge or both than is given, and one just inside the true gap may be missed."], "on_the_method": {"known_error": "This sort of defect wasn't checked systematically, but donors' levels deeper than 0.1 eV were 0.3 eV from measured ones on average, and anion vacancies' 0.5 eV."}}, "run_times": {"this_property": ["Our DFT code, r²SCAN single point, 2 runs (34 atoms): 8 s (36 k-points) and 19 s (120 k-points) on 16 vCPUs.", "Our DFT code, HSE06 single point with band energies (34 atoms, 36 k-points, bands at 1 k-point): 2.5 min on 32 vCPUs (AMD EPYC).", "Our DFT code, r²SCAN single point with band energies (34 atoms, 60 k-points, bands at 4 k-points): 10 s on 16 vCPUs (AMD EPYC).", "Our DFT code, r²SCAN DFPT Γ-point phonons, permittivity and Born charges with their ground state (34 atoms, 48 k-points, further k-points of its own for the field's response): 2.9 min on 16 vCPUs (AMD EPYC).", "pydefect, finite-size charge corrections, 9 runs: 2 to 4 s each on 4 vCPUs, summing to 27 s.", "Its runs, timed or not, include those on the perfect crystal, and the semilocal search for the defect's structures."]}}